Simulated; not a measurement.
{"material": "P2₁/m NbSe₃(10-1) on Fm-3m Ir₂P(111)", "family": "joints between two conductors", "design": {"substrate": "Ir2P", "film": "NbSe3", "fit": 1}, "method": "One abrupt interface between two stoichiometric slabs in vacuum, at 0 K, with the film strained to the substrate. Indices are on the axes of each space group's standard setting. Each crystal was relaxed beforehand in r²SCAN+rVV10 in VASP. The learned potential PET-MAD ranked its faces and endings, and with D3 chose the arrangement, and but for magnetic metals and some other magnets set the film's thinning and inner displacements and each slab's far face, which DFT holds as they are. r²SCAN+rVV10 in our DFT code (PAW, 480 eV, dipole correction) relaxed up to 6 Å on each side of the interface, and the same atoms of each slab alone, for up to three pairs of endings. The values are those of the pair with the highest work of separation less the cost of its two cuts, which is the potential's less what the bare slabs gain in DFT.", "check_against_measurements": {"summary": "The works were compared with published values for 30 pairs. The 6 pairs of solid elements, whose values rest on estimated surface energies, were 0.27 J/m² off (root mean square), but the 24 of a metal on a carbide, nitride or boride, mostly measured as liquid drops and then raised by 28% (the median by which the solid metals' calculated surface energies exceed their liquids' measured surface tensions), were 1.3 J/m² too high on average, and their differences hardly beat predicting none (1.15 against 1.26 J/m²). The work functions of 41 faces, nearly all of elements, were 0.31 eV off, and 0.11 eV too low on average. Works between other compounds, and the distance, are unchecked. About a fifth of the library was added after this comparison: most of its magnets, ordered alloys and semimetals, every crystal of over 24 atoms, and those with Pr, Nd or a noble gas.", "properties": {"work of separation": {"bar": "missed, with an error in a change of 1.18 J/m², against a bar of 0.45 and 1.44 for predicting no change", "least_change_taken_as_resolved": "1.45 J/m²"}, "contact potential": {"bar": "missed, with an error in a change of 0.41 eV, against a bar of 0.30 and 0.82 for predicting no change", "least_change_taken_as_resolved": "0.45 eV"}}}, "warnings": ["Nothing tests how far the two crystals would react in time, or whether this interface could be grown. Other faces, endings or oxygen contents can give very different values."], "substrate": {"formula": "Ir2P", "space_group": "Fm-3m", "lattice_lengths_A": [5.531, 5.531, 5.531], "face": "(111)", "cells_in_the_ending": 1, "outer_planes_before_relaxing": "Ir, P at 0.8 Å, Ir at 1.6 Å", "on_the_relaxed_bare_face": "each element's outermost atom lies at a depth of 0.0 Å for Ir and 0.7 Å for P", "bare_work_function_eV": 5.06}, "film": {"formula": "NbSe3", "space_group": "P2_1/m", "lattice_lengths_A": [10.082, 3.496, 15.575], "face": "(10-1)", "cells_in_the_ending": 1, "outer_planes_before_relaxing": "Se, Se₄ at 0.9 Å, Se at 1.5 Å, Nb₂ at 2.1 Å", "on_the_relaxed_bare_face": "each element's outermost atom lies at a depth of 0.0 Å for Se and 2.0 Å for Nb", "note": "The lattice lengths are the unstrained crystal's, and the bare levels the strained film's.", "bare_work_function_eV": 4.76}, "fit": "2 cells of NbSe₃(10-1) on 8 of Ir₂P(111), with [010] along [1-21], in 106.0 Å² and 192 atoms; the film is strained by −0.4% and −3.1% in the plane and +1.6% along its normal", "values": {"work_of_separation_J_per_m2": 1.19, "shortest_distance_across_A": 2.41, "contact_potential_eV": -0.3}, "standard_errors": {}, "definitions": {"work_of_separation_J_per_m2": "The energy to part the interface into two relaxed slabs, with the film still strained.", "shortest_distance_across_A": "The shortest distance between an atom of the substrate and one of the film.", "contact_potential_eV": "The film's work function less the substrate's, on the bare faces that join."}, "search": ["the learned potential PET-MAD, with D3's dispersion, relaxed 32 placings, and has a work of separation of 1.34 J/m² for this one", "Ir₂P ends, before relaxing and in one cell of its face, in Ir, P at 0.8 Å, Ir at 1.6 Å", "NbSe₃ ends, before relaxing and in one cell of its face, in Se, Se₄ at 0.9 Å, Se at 1.5 Å, Nb₂ at 2.1 Å"], "other_endings": [], "bonding": "shortest distance across 2.41 Å (Se–Ir, the film's atom first); contacts within 1.17 times their covalent radii and 0.7 Å of both atoms' shortest: Se–Ir 11.3 per nm² at 2.41–2.68 Å", "structure": {"cell_A": [[0.0, 6.774, 0.0], [-15.644, 0.0, 0.0], [0.0, 0.0, 44.8]], "symbols": "Ir P Ir Ir P Ir Ir P Ir Ir P Ir Ir P Ir Ir P Ir Ir P Ir Ir P Ir Ir P Ir Ir P Ir Ir P Ir Ir P Ir Ir P Ir Ir P Ir Ir P Ir Ir P Ir Ir P Ir Ir P Ir Ir P Ir Ir P Ir Ir P Ir Ir P Ir Ir P Ir Ir P Ir Ir P Ir Ir P Ir Ir P Ir Ir P Ir Ir P Ir Ir P Ir Ir P Ir Ir P Ir Se Se Se Se Se Se Nb Nb Nb Se Se Se Se Se Se Nb Nb Nb Se Se Se Se Se Se Se Se Se Se Se Se Nb Nb Nb Se Se Se Se Se Se Nb Nb Nb Se Se Se Se Se Se Se Se Se Se Se Se Nb Nb Nb Se Se Se Se Se Se Nb Nb Nb Se Se Se Se Se Se Se Se Se Se Se Se Nb Nb Nb Se Se Se Se Se Se Nb Nb Nb Se Se Se Se Se Se", "substrate_atoms": 96, "positions_from_the_learned_potential_A": [[-11.73, 2.25, 7.29], [-7.82, 6.77, 7.95], [-9.77, 1.13, 8.85], [-7.82, 6.77, 10.39], [-9.78, 1.13, 11.21], [-11.73, 2.26, 12.0], [-9.76, 1.14, 13.61], [-11.71, 2.26, 14.39], [-7.82, 6.76, 15.22], [-11.67, 2.24, 16.81], [-11.73, 0.01, 17.65], [-9.8, 1.18, 18.56], [-13.69, 5.64, 7.29], [-9.77, 3.38, 7.95], [-11.73, 4.51, 8.85], [-9.78, 3.39, 10.39], [-11.73, 4.52, 11.21], [-13.69, 5.64, 12.0], [-11.71, 4.52, 13.6], [-13.66, 5.64, 14.37], [-9.77, 3.41, 15.23], [-13.65, 5.66, 16.75], [-13.59, 3.42, 17.54], [-11.73, 4.54, 18.43], [-7.82, 2.25, 7.29], [-3.91, 6.77, 7.95], [-5.86, 1.13, 8.85], [-3.91, 6.77, 10.39], [-5.87, 1.13, 11.21], [-7.82, 2.26, 12.0], [-5.87, 1.12, 13.61], [-7.83, 2.26, 14.4], [-3.92, 0.0, 15.23], [-7.86, 2.23, 16.82], [-7.82, 6.75, 17.63], [-5.84, 1.1, 18.29], [-9.77, 5.64, 7.29], [-5.86, 3.38, 7.95], [-7.82, 4.51, 8.85], [-5.87, 3.39, 10.39], [-7.82, 4.52, 11.21], [-9.78, 5.64, 12.0], [-7.82, 4.52, 13.6], [-9.77, 5.65, 14.4], [-5.88, 3.37, 15.19], [-9.78, 5.68, 16.83], [-9.78, 3.41, 17.66], [-7.83, 4.51, 18.41], [-3.91, 2.25, 7.29], [-15.64, 6.77, 7.95], [-1.95, 1.13, 8.85], [-15.64, 6.77, 10.39], [-1.96, 1.13, 11.21], [-3.91, 2.26, 12.0], [-1.97, 1.14, 13.6], [-3.93, 2.26, 14.38], [-0.02, 6.75, 15.14], [-3.93, 2.28, 16.78], [-3.91, 6.76, 17.66], [-1.92, 1.24, 18.37], [-5.86, 5.64, 7.29], [-1.95, 3.38, 7.95], [-3.91, 4.51, 8.85], [-1.95, 3.39, 10.39], [-3.91, 4.52, 11.21], [-5.87, 5.64, 12.0], [-3.94, 4.53, 13.59], [-5.88, 5.64, 14.4], [-2.0, 3.43, 15.17], [-5.85, 5.57, 16.81], [-5.88, 3.35, 17.58], [-3.92, 4.56, 18.59], [-15.64, 2.25, 7.29], [-11.73, 6.77, 7.95], [-13.68, 1.13, 8.85], [-11.73, 6.77, 10.39], [-13.69, 1.13, 11.21], [0.0, 2.26, 12.0], [-13.68, 1.12, 13.6], [-0.0, 2.27, 14.33], [-11.7, 0.01, 15.21], [-0.05, 2.29, 16.62], [-15.64, 0.04, 17.42], [-13.76, 1.2, 18.23], [-1.95, 5.64, 7.29], [-13.68, 3.38, 7.95], [-15.64, 4.51, 8.85], [-13.69, 3.39, 10.39], [-15.64, 4.52, 11.21], [-1.96, 5.64, 12.0], [-15.64, 4.5, 13.59], [-1.99, 5.65, 14.38], [-13.65, 3.38, 15.18], [-1.98, 5.66, 16.83], [-2.02, 3.42, 17.54], [-15.6, 4.42, 18.29], [-4.01, 4.45, 37.51], [-14.07, 6.14, 36.72], [-11.32, 6.14, 36.71], [-1.34, 6.14, 36.58], [-8.86, 6.14, 36.47], [-5.83, 4.45, 35.97], [-3.86, 6.14, 35.5], [-15.43, 4.45, 35.29], [-10.23, 4.45, 35.0], [-12.8, 4.44, 34.09], [-2.47, 4.45, 34.06], [-7.76, 4.44, 33.79], [-15.36, 6.14, 33.27], [-5.03, 6.14, 33.0], [-10.32, 6.14, 32.98], [-12.89, 6.14, 32.08], [-7.7, 6.14, 31.78], [-3.64, 4.45, 31.57], [-1.67, 6.15, 31.12], [-14.25, 4.42, 30.61], [-6.14, 4.44, 30.47], [-11.82, 4.46, 30.34], [-9.05, 4.43, 30.33], [-3.48, 6.13, 29.55], [-0.64, 4.46, 27.89], [-10.7, 6.16, 27.11], [-7.94, 6.14, 27.1], [-13.61, 6.15, 26.97], [-5.5, 6.17, 26.83], [-2.44, 4.43, 26.32], [-0.47, 6.15, 25.88], [-12.05, 4.46, 25.66], [-6.87, 4.46, 25.36], [-9.43, 4.49, 24.35], [-14.69, 4.45, 24.51], [-4.4, 4.45, 24.14], [-11.96, 6.18, 23.64], [-1.58, 6.09, 23.37], [-6.96, 6.16, 23.29], [-9.59, 6.34, 22.35], [-4.26, 6.18, 22.17], [-0.12, 4.2, 22.14], [-13.86, 6.08, 21.69], [-11.0, 4.51, 20.8], [-2.72, 4.37, 20.88], [-8.55, 4.5, 20.73], [-5.54, 4.47, 20.58], [-0.11, 5.84, 20.24], [-4.01, 1.06, 37.51], [-14.07, 2.75, 36.72], [-11.32, 2.75, 36.71], [-1.34, 2.75, 36.58], [-8.86, 2.75, 36.47], [-5.83, 1.06, 35.97], [-3.86, 2.75, 35.5], [-15.43, 1.06, 35.29], [-10.23, 1.06, 35.0], [-12.8, 1.06, 34.09], [-2.47, 1.06, 34.06], [-7.76, 1.06, 33.79], [-15.36, 2.75, 33.27], [-5.03, 2.75, 33.0], [-10.32, 2.75, 32.98], [-12.89, 2.75, 32.08], [-7.7, 2.75, 31.78], [-3.64, 1.06, 31.57], [-1.67, 2.77, 31.12], [-14.25, 1.03, 30.61], [-6.14, 1.06, 30.47], [-11.82, 1.07, 30.34], [-9.05, 1.04, 30.33], [-3.48, 2.74, 29.55], [-0.64, 1.08, 27.89], [-10.7, 2.77, 27.11], [-7.94, 2.75, 27.1], [-13.61, 2.76, 26.97], [-5.5, 2.78, 26.83], [-2.44, 1.04, 26.32], [-0.47, 2.76, 25.88], [-12.05, 1.07, 25.66], [-6.87, 1.07, 25.36], [-9.43, 1.09, 24.46], [-14.7, 1.07, 24.5], [-4.4, 1.04, 24.19], [-11.93, 2.76, 23.67], [-1.7, 2.68, 23.43], [-6.96, 2.76, 23.29], [-9.58, 2.65, 22.38], [-4.31, 2.68, 22.17], [-0.16, 1.13, 22.04], [-13.79, 2.73, 21.69], [-11.08, 1.13, 20.76], [-2.63, 1.06, 20.85], [-8.4, 1.12, 20.63], [-5.62, 1.05, 20.69], [-15.58, 2.22, 19.68]], "relaxed_positions_A": [[-11.73, 2.25, 7.29], [-7.82, 6.77, 7.95], [-9.77, 1.13, 8.85], [-7.82, 6.77, 10.39], [-9.78, 1.13, 11.21], [-11.73, 2.26, 12.0], [-9.76, 1.13, 13.62], [-11.71, 2.26, 14.41], [-7.81, 6.74, 15.23], [-11.67, 2.21, 16.87], [-11.71, -0.01, 17.65], [-9.73, 1.14, 18.57], [-13.69, 5.64, 7.29], [-9.77, 3.38, 7.95], [-11.73, 4.51, 8.85], [-9.78, 3.39, 10.39], [-11.73, 4.52, 11.21], [-13.69, 5.64, 12.0], [-11.72, 4.52, 13.6], [-13.66, 5.64, 14.39], [-9.79, 3.4, 15.25], [-13.66, 5.68, 16.8], [-13.58, 3.42, 17.57], [-11.71, 4.54, 18.45], [-7.82, 2.25, 7.29], [-3.91, 6.77, 7.95], [-5.86, 1.13, 8.85], [-3.91, 6.77, 10.39], [-5.87, 1.13, 11.21], [-7.82, 2.26, 12.0], [-5.87, 1.11, 13.61], [-7.83, 2.24, 14.41], [-3.91, -0.0, 15.24], [-7.85, 2.22, 16.81], [-7.81, 6.75, 17.62], [-5.84, 1.11, 18.31], [-9.77, 5.64, 7.29], [-5.86, 3.38, 7.95], [-7.82, 4.51, 8.85], [-5.87, 3.39, 10.39], [-7.82, 4.52, 11.21], [-9.78, 5.64, 12.0], [-7.83, 4.5, 13.61], [-9.77, 5.64, 14.4], [-5.88, 3.36, 15.2], [-9.77, 5.67, 16.84], [-9.77, 3.37, 17.67], [-7.83, 4.5, 18.38], [-3.91, 2.25, 7.29], [-15.64, 6.77, 7.95], [-1.95, 1.13, 8.85], [-15.64, 6.77, 10.39], [-1.96, 1.13, 11.21], [-3.91, 2.26, 12.0], [-1.97, 1.14, 13.6], [-3.93, 2.25, 14.39], [-0.02, 6.73, 15.15], [-3.92, 2.27, 16.79], [-3.92, 6.73, 17.66], [-1.93, 1.21, 18.37], [-5.86, 5.64, 7.29], [-1.95, 3.38, 7.95], [-3.91, 4.51, 8.85], [-1.95, 3.39, 10.39], [-3.91, 4.52, 11.21], [-5.87, 5.64, 12.0], [-3.95, 4.52, 13.6], [-5.87, 5.63, 14.4], [-2.0, 3.43, 15.17], [-5.85, 5.58, 16.81], [-5.87, 3.35, 17.57], [-3.93, 4.51, 18.57], [-15.64, 2.25, 7.29], [-11.73, 6.77, 7.95], [-13.68, 1.13, 8.85], [-11.73, 6.77, 10.39], [-13.69, 1.13, 11.21], [0.0, 2.26, 12.0], [-13.68, 1.13, 13.61], [0.0, 2.26, 14.35], [-11.71, 0.01, 15.21], [-0.05, 2.29, 16.65], [-15.67, 0.04, 17.43], [-13.8, 1.2, 18.29], [-1.95, 5.64, 7.29], [-13.68, 3.38, 7.95], [-15.64, 4.51, 8.85], [-13.69, 3.39, 10.39], [-15.64, 4.52, 11.21], [-1.96, 5.64, 12.0], [-15.62, 4.49, 13.6], [-1.99, 5.64, 14.37], [-13.63, 3.39, 15.24], [-1.98, 5.64, 16.84], [-2.01, 3.41, 17.54], [-15.6, 4.42, 18.32], [-4.03, 4.44, 37.58], [-14.09, 6.13, 36.79], [-11.34, 6.13, 36.78], [-1.36, 6.13, 36.64], [-8.88, 6.13, 36.54], [-5.84, 4.44, 36.04], [-3.88, 6.13, 35.56], [-15.44, 4.44, 35.35], [-10.24, 4.44, 35.06], [-12.81, 4.43, 34.16], [-2.48, 4.44, 34.13], [-7.77, 4.43, 33.86], [-15.37, 6.13, 33.34], [-5.04, 6.13, 33.07], [-10.33, 6.13, 33.04], [-12.9, 6.13, 32.15], [-7.71, 6.13, 31.85], [-3.65, 4.43, 31.64], [-1.69, 6.14, 31.19], [-14.26, 4.41, 30.68], [-6.16, 4.43, 30.53], [-11.83, 4.45, 30.41], [-9.06, 4.42, 30.4], [-3.49, 6.12, 29.62], [-0.65, 4.45, 27.96], [-10.71, 6.15, 27.18], [-7.96, 6.13, 27.17], [-13.62, 6.14, 27.04], [-5.52, 6.16, 26.9], [-2.45, 4.42, 26.39], [-0.49, 6.13, 25.94], [-12.06, 4.45, 25.73], [-6.88, 4.45, 25.43], [-9.47, 4.46, 24.48], [-14.72, 4.43, 24.55], [-4.41, 4.44, 24.22], [-11.99, 6.15, 23.71], [-1.6, 6.08, 23.42], [-6.98, 6.14, 23.38], [-9.61, 6.13, 22.43], [-4.26, 6.16, 22.24], [-0.17, 4.21, 22.13], [-13.91, 6.08, 21.75], [-11.05, 4.48, 20.84], [-2.74, 4.37, 20.9], [-8.47, 4.48, 20.73], [-5.56, 4.47, 20.65], [-0.12, 5.89, 20.25], [-4.03, 1.05, 37.58], [-14.09, 2.74, 36.79], [-11.34, 2.74, 36.78], [-1.36, 2.74, 36.64], [-8.88, 2.74, 36.54], [-5.84, 1.05, 36.04], [-3.88, 2.74, 35.56], [-15.44, 1.05, 35.35], [-10.24, 1.05, 35.06], [-12.81, 1.05, 34.16], [-2.48, 1.05, 34.13], [-7.77, 1.05, 33.86], [-15.37, 2.74, 33.34], [-5.04, 2.74, 33.07], [-10.33, 2.74, 33.04], [-12.9, 2.74, 32.15], [-7.71, 2.74, 31.85], [-3.65, 1.05, 31.64], [-1.69, 2.76, 31.19], [-14.26, 1.02, 30.68], [-6.16, 1.05, 30.53], [-11.83, 1.06, 30.41], [-9.06, 1.03, 30.4], [-3.49, 2.73, 29.62], [-0.65, 1.07, 27.96], [-10.71, 2.76, 27.18], [-7.96, 2.74, 27.17], [-13.62, 2.75, 27.04], [-5.52, 2.77, 26.9], [-2.45, 1.03, 26.39], [-0.49, 2.75, 25.94], [-12.06, 1.06, 25.73], [-6.88, 1.06, 25.43], [-9.47, 1.08, 24.45], [-14.73, 1.06, 24.55], [-4.42, 1.04, 24.24], [-11.97, 2.77, 23.74], [-1.72, 2.69, 23.49], [-6.98, 2.77, 23.38], [-9.61, 2.82, 22.42], [-4.33, 2.7, 22.25], [-0.22, 1.13, 22.07], [-13.82, 2.7, 21.7], [-11.02, 1.09, 20.91], [-2.7, 1.06, 20.86], [-8.43, 1.09, 20.8], [-5.68, 1.05, 20.71], [-15.59, 2.29, 19.76]], "largest_force_eV_per_A": 0.05}, "run_times": ["structure search with the learned potential PET-MAD and D3 (192 atoms): 300 s on 16 vCPUs (AMD EPYC).", "r²SCAN+rVV10 relaxation of a slab in our DFT code, 3 runs (96 to 192 atoms): 260 to 3,368 s each on 16 vCPUs (Intel Xeon).", "r²SCAN+rVV10 single point of a slab in our DFT code (192 atoms): 457 s on 60 vCPUs (AMD EPYC).", "r²SCAN+rVV10 single point of a slab in our DFT code, 2 runs (96 atoms): 108 to 120 s each on 16 vCPUs (Intel Xeon)."]}